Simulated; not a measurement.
{"formula": "CaMoSiO5", "space_group": "C2/c", "property": "electric field gradients and quadrupole couplings", "method": {"name": "r²SCAN+U (U = 2.7 eV on Mo)", "program": "dft", "known_error": "In our tests on 74 crystals, none a known magnet or with a U, 83 quadrupole couplings lay typically 10% from the measured ones, but small ones can be far off, and in four salts with nearly degenerate d orbitals Fe's Mössbauer splittings were mostly 1.6 to 3 times too large."}, "notes": ["The gradients are for atoms at rest. Vzz is the tensor's principal value of largest size. A coupling is the size of eQVzz/h, for the isotope's tabulated quadrupole moment Q (Stone, IAEA, INDC(NDS)-0833, 2021). A site's number counts its element's sites in the structure's order.", "The gradients are those of the magnetic state, whose order, uneven filling of the orbitals or slight distortion can give a site a gradient or an asymmetry that the structure's symmetry forbids. Where it makes a site's atoms differ, the largest is given. An NQR line leaves out the hyperfine field of that order, which would split it.", "The remaining notes are on the crystal's structure and ground state.", "The gap in r²SCAN+U may be too narrow, but a U on Mo or W can also open a gap in a crystal that is really a metal.", "r²SCAN+U can choose the wrong magnetic order, or give one to a crystal that really has none."], "caution": "The crystal's structure or ground state is in some doubt; see the notes after the results.", "values": {"sites": {"Ca": {"Vzz_1e21_V_per_m2": 5.61, "asymmetry": 0.43, "isotope": "43Ca", "quadrupole_coupling_size_MHz": 5.53, "highest_NQR_line_MHz": 1.16}, "Mo": {"Vzz_1e21_V_per_m2": 12.7, "asymmetry": 0.56, "isotope": "95Mo", "quadrupole_coupling_size_MHz": 6.76, "highest_NQR_line_MHz": 1.92}, "Si": {"Vzz_1e21_V_per_m2": 0.93, "asymmetry": 0.25}, "O1": {"Vzz_1e21_V_per_m2": 2.24, "asymmetry": 0.38, "Vzz_axis": "at 32° to its shortest bond (to Mo)", "isotope": "17O", "quadrupole_coupling_size_MHz": 1.39, "highest_NQR_line_MHz": 0.405}, "O2": {"Vzz_1e21_V_per_m2": 5.59, "asymmetry": 0.34, "Vzz_axis": "at 21° to its shortest bond (to Si)", "isotope": "17O", "quadrupole_coupling_size_MHz": 3.46, "highest_NQR_line_MHz": 1.02}, "O3": {"Vzz_1e21_V_per_m2": 6.02, "asymmetry": 0.36, "Vzz_axis": "at 15° to its shortest bond (to Si)", "isotope": "17O", "quadrupole_coupling_size_MHz": 3.73, "highest_NQR_line_MHz": 1.09}}}, "structure": {"cell": {"a": 6.664, "b": 8.866, "c": 7.207, "beta": 114.07}, "sites": [["Ca", "4e", 0, 0.3335, 0.25], ["Mo", "4a", 0, 0, 0], ["Si", "4e", 0, 0.681, 0.25], ["O", "4e", 0, 0.0755, 0.25], ["O", "8f", 0.109, 0.2167, 0.6261], ["O", "8f", 0.1786, 0.4346, 0.9099]], "relaxed_in": "r²SCAN+U (U = 2.7 eV on Mo)", "starting_structure": "a calculated one from the Alexandria database"}, "ground_state": {"method": "r²SCAN+U", "program": "dft", "energy_above_hull_meV_per_atom": 18, "magnetic_order": "antiferromagnetic"}, "notes_on_the_results": {"notes": ["By Löwdin's projections, O1's p orbital along the axis of Vzz holds 1.60 electrons, and the two across it 1.67 each on average; O2's p orbital along the axis of Vzz holds 1.62 electrons, and the two across it 1.76 each on average; O3's p orbital along the axis of Vzz holds 1.61 electrons, and the two across it 1.76 each on average. These counts move charge from anions to cations, so they compare only between sites with like neighbours, and to about 0.03 electron. In our tests an imbalance of under 0.2 electron followed the gradient poorly.", "The remaining notes are on the crystal's structure and ground state.", "The electrons with a U may settle in several states, and this is the lowest that a search found in this cell."]}, "run_times": {"this_property": ["r²SCAN+U single point with electric field gradients (32 atoms, 120 k-points, spin-polarised): 39 s on 16 vCPUs (AMD EPYC).", "r²SCAN+U single point (32 atoms, 120 k-points, spin-polarised): 50 s on 16 vCPUs (AMD EPYC).", "Together these used 24 vCPU-minutes."]}}